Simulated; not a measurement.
{"formula": "YNbO2(SeO3)2", "space_group": "Cmce", "property": "electronic permittivity and Born charges", "method": {"name": "HSE06 perturbation theory, with the ions held, on the structure from r²SCAN", "program": "dft", "known_error": "In our tests of HSE06 on 19 crystals without moments, the electronic permittivity was typically 2% from the measured one, and at worst 35% too low."}, "notes": ["The indices and the reflectance, at normal incidence, hold well below the gap and above the vibrations, and the polarisability is by Clausius and Mossotti's relation. A single permittivity is a mean over directions, and the single index and the reflectance follow from the mean electronic permittivity. The principal indices are listed lowest first, and the birefringence is their spread.", "Tensors have x along a and y in the plane of a and b, and a Born tensor is that of the atom at its site's listed position, with a row for each direction of the field. An element's sites are numbered in the structure's order.", "The remaining notes are on the crystal's structure and ground state.", "The gap in r²SCAN is typically 20 to 30% too narrow, by our tests."], "caution": "Some of these results are doubtful; see the notes after them.", "structure": {"cell": {"a": 7.582, "b": 7.964, "c": 21.573}, "sites": [["Y", "8d", 0.246, 0, 0], ["Nb", "8e", 0.25, -0.0016, 0.25], ["Se", "8f", 0, 0.147, 0.1326], ["Se", "8f", 0, 0.1851, 0.4026], ["O", "8e", 0.25, 0.2729, 0.25], ["O", "8f", 0, 0.0138, 0.5655], ["O", "8f", 0, 0.0241, 0.2713], ["O", "8f", 0, 0.0753, 0.0581], ["O", "16g", 0.1759, 0.0295, 0.1581], ["O", "16g", 0.1753, 0.2469, 0.9459]], "relaxed_in": "r²SCAN", "starting_structure": "a calculated one from the Materials Cloud three-dimensional crystals database, as copied in the data set Massive Atomic Diversity"}, "values": {"electronic_permittivity": 3.88, "refractive_index": 1.97, "principal_refractive_indices": [1.88, 1.916, 2.103], "birefringence": 0.223, "reflectance_below_the_gap": 0.106, "electronic_polarisability_Å3_per_formula_unit": 19.0, "electronic_permittivity_tensor": [[4.42, 0, 0], [0, 3.67, 0], [0, 0, 3.54]], "born_charges_e": [{"site": "Y", "mean": 3.98, "tensor": [[4.02, 0, 0], [0, 3.88, 0.15], [0, 0.26, 4.04]]}, {"site": "Nb", "mean": 7.38, "tensor": [[9.69, 0, 0.46], [0, 7.18, 0], [0.43, 0, 5.26]]}, {"site": "Se1", "mean": 3.17, "tensor": [[3.65, 0, 0], [0, 2.2, 0.01], [0, -0.53, 3.65]]}, {"site": "Se2", "mean": 2.78, "tensor": [[3.39, 0, 0], [0, 2.71, 0.02], [0, -0.02, 2.25]]}, {"site": "O1", "mean": -2.62, "tensor": [[-1.31, 0, -0.05], [0, -5.52, 0], [-0.03, 0, -1.03]]}, {"site": "O2", "mean": -1.71, "tensor": [[-1.69, 0, 0], [0, -2.0, 0.87], [0, 0.1, -1.43]]}, {"site": "O3", "mean": -3.25, "tensor": [[-7.14, 0, 0], [0, -1.22, -0.08], [0, -0.08, -1.39]]}, {"site": "O4", "mean": -2.02, "tensor": [[-1.72, 0, 0], [0, -1.16, -0.26], [0, -0.99, -3.17]]}, {"site": "O5", "mean": -2.04, "tensor": [[-2.4, 0.86, -1.1], [0.22, -1.17, 0.32], [-0.91, 0.74, -2.56]]}, {"site": "O6", "mean": -1.81, "tensor": [[-2.04, 0.32, -1.05], [0.45, -1.86, 0.49], [-0.34, 0.11, -1.53]]}]}, "ground_state": {"method": "r²SCAN", "program": "dft", "energy_above_hull_meV_per_atom": 0, "magnetic_order": "none"}, "notes_on_the_results": {"notes": ["The structure's stability wasn't tested in HSE06. In r²SCAN a vibration at Γ is imaginary, at 125i cm⁻¹."]}, "run_times": {"this_property": ["HSE06 single point (48 atoms, 15 k-points): 54 s on 16 vCPUs (AMD EPYC).", "HSE06 DFPT permittivity and Born charges with their ground state (48 atoms, 15 k-points, further k-points of its own for the field's response): 4.0 min on 32 vCPUs (AMD EPYC).", "Together these used 2.4 vCPU-hours."]}}